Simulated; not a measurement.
{"formula": "InNpO4(OH)2", "space_group": "P-1", "property": "electric field gradients and quadrupole couplings", "method": {"name": "r²SCAN", "program": "dft", "known_error": "In our tests on 74 crystals, 83 quadrupole couplings of various elements lay typically 10% from the measured ones, and within 25% four times in five, though small ones can be far off."}, "notes": ["The gradients are for atoms at rest. Vzz is the tensor's principal value of largest size. A coupling is the size of eQVzz/h, for the isotope's tabulated quadrupole moment Q (Stone, IAEA, INDC(NDS)-0833, 2021). A site's number counts its element's sites in the structure's order. The gradients are calculated with harder PAW data than usual, which can change the gradients at elements other than Np by about a tenth.", "Spin–orbit coupling is left out, which can move the gradients at and beside In and Np. In our tests it moved some heavy elements' by next to nothing, and Bi's in Bi₂Se₃ by over half.", "Our tests had no ²H. Where water or a CH₃, NH₃ or NH₄ group turns, a measured coupling is an average, and can be far smaller.", "The remaining notes are on the crystal's structure and ground state.", "Where empty 5f levels set the gap, that in r²SCAN can be far narrower than a hybrid functional's, and we haven't tested it against measurement.", "With spin–orbit coupling a gap in r²SCAN is usually too narrow, so it needn't be nearer the real one than the gap without."], "caution": "Some of these results are doubtful; see the notes after them.", "structure": {"cell": {"a": 5.058, "b": 5.182, "c": 5.702, "alpha": 63.04, "beta": 67.53, "gamma": 64.31}, "sites": [["In", "1a", 0, 0, 0], ["Np", "1h", 0.5, 0.5, 0.5], ["O", "2i", 0.0783, 0.7576, 0.7574], ["O", "2i", 0.2665, 0.5828, 0.2667], ["O", "2i", 0.396, 0.1388, 0.7312], ["H", "2i", 0.1066, 0.2603, 0.2381]], "relaxed_in": "r²SCAN", "starting_structure": "a calculated one from the Alexandria database"}, "values": {"sites": {"In": {"Vzz_1e21_V_per_m2": -14.4, "asymmetry": 0.37, "isotope": "115In", "quadrupole_coupling_size_MHz": 268, "highest_NQR_line_MHz": 44.2}, "Np": {"Vzz_1e21_V_per_m2": -61.0, "asymmetry": 0.37, "Vzz_axis": "at 83° to its shortest bond (to O)"}, "O1": {"Vzz_1e21_V_per_m2": -11.6, "asymmetry": 0.86, "isotope": "17O", "quadrupole_coupling_size_MHz": 7.19, "highest_NQR_line_MHz": 1.95}, "O2": {"Vzz_1e21_V_per_m2": 5.33, "asymmetry": 0.47, "isotope": "17O", "quadrupole_coupling_size_MHz": 3.3, "highest_NQR_line_MHz": 0.951}, "O3": {"Vzz_1e21_V_per_m2": 5.64, "asymmetry": 0.58, "isotope": "17O", "quadrupole_coupling_size_MHz": 3.49, "highest_NQR_line_MHz": 0.989}, "H": {"Vzz_1e21_V_per_m2": 4.0, "asymmetry": 0.08, "isotope": "2H", "quadrupole_coupling_size_MHz": 0.276, "highest_NQR_line_MHz": 0.213}}}, "ground_state": {"method": "r²SCAN", "program": "dft", "energy_above_hull_meV_per_atom": 63, "magnetic_order": "none"}, "notes_on_the_results": {"notes": ["Where the asymmetry is near 1, Vzz's sign and axis say little."]}, "run_times": {"this_property": ["r²SCAN single point with electric field gradients (10 atoms, 336 k-points, 800 eV cutoff): 27 s on 16 vCPUs (Intel Xeon)."]}}